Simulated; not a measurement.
{"formula": "MgSnO3", "space_group": "Pnma", "property": "effective masses", "method": {"name": "r²SCAN without spin–orbit coupling or phonons, as the bare bands' conductivity masses, averaged over each edge's carriers at 300 K", "program": "The DFT code and BoltzTraP2 26.3.1", "known_error": "We have no test on bands as narrow as its holes', whose masses depend strongly on the functional, and whose real carriers often hop as small polarons, while in our tests the electrons' masses of 12 semiconductors were 8% off HSE06's."}, "notes": ["A carrier's mass is the harmonic mean over directions.", "The distance to the next band is the least at one k-point, among the states within 0.1 eV of the edge.", "Coordinates of k are in the reciprocal axes of the conventional cell.", "The remaining notes are on the crystal's structure and ground state.", "The gap in r²SCAN is typically 20 to 30% too narrow, by our tests."], "values": {"electron_mass_mₑ": 0.32, "electron_masses_by_direction_mₑ": {"along b": 0.31, "along c": 0.31, "along a": 0.34}, "electron_density_of_states_mass_mₑ": 0.31, "effective_density_of_conduction_states_at_300_K_per_cm3": 4.4e+18, "conduction_bottom_at": "Γ", "distance_to_the_next_conduction_band_eV": 2.61, "hole_mass_mₑ": 3.9, "hole_masses_by_direction_mₑ": {"along b": 1.9, "along a": 5.6, "along c": 22}, "hole_density_of_states_mass_mₑ": 12, "effective_density_of_valence_states_at_300_K_per_cm3": 1.1e+21, "valence_top_at": "near k = (0.38, 0, 0)", "distance_to_the_next_valence_band_eV": 0.0}, "structure": {"cell": {"a": 5.398, "b": 7.73, "c": 5.259}, "sites": [["Mg", "4c", 0.0432, 0.25, 0.5001], ["Sn", "4a", 0, 0, 0], ["O", "4c", 0.4159, 0.25, 0.366], ["O", "8d", 0.1773, 0.5711, 0.3282]], "relaxed_in": "r²SCAN", "starting_structure": "a calculated one from the Alexandria database"}, "ground_state": {"method": "r²SCAN", "program": "dft", "energy_above_hull_meV_per_atom": 74, "magnetic_order": "none"}, "notes_on_the_results": {"notes": ["The remaining notes are on the crystal's structure and ground state.", "Another structure of this formula, one from the Materials Project in space group R-3, lies 65 meV per atom below the crystal."]}, "run_times": {"this_property": ["r²SCAN single point with band energies, 6 runs (20 atoms, 36 k-points): from 7 s (bands at 54 k-points) to 24 s (bands at 320 k-points) on 16 vCPUs (AMD EPYC), summing to 81 s.", "r²SCAN single point with band energies (20 atoms, 36 k-points, bands at 1 k-point): 9 s on 4 vCPUs (AMD EPYC).", "BoltzTraP2, band interpolation and Boltzmann transport (20 atoms, 8 bands, 616 irreducible k-points): 29 s on 4 vCPUs (Intel Xeon).", "Together these used 24 vCPU-minutes."]}}